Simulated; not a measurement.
{"formula": "TmMg", "space_group": "Pm-3m", "property": "plasma frequency and Fermi velocity", "method": {"name": "r²SCAN", "program": "Our DFT code and BoltzTraP2 26.3.1", "known_error": "In our tests on 28 metals, its plasma frequencies missed the measured ones by 13% in the median and were mostly too high, most of all in the magnets Fe and FeSn, at 1.7 and 2.6 times the measured."}, "notes": ["BoltzTraP2 interpolated the bands from 146 irreducible k-points. The sums over the Fermi surface are at 300 K, without spin–orbit coupling. The plasma frequency is Drude's, unscreened. All electrons are taken to have one mean free path λ, which isn't calculated. Correlations that make electrons heavier are left out.", "The remaining notes are on the crystal's structure and ground state.", "Tm is calculated as trivalent, with its 4f electrons held in the core, so their moment and levels are left out. Its PAW file is pslibrary's, regenerated with an added f projector that was set by agreement with VASP."], "values": {"plasma_frequency_eV": 4.66, "rms_fermi_velocity_1e5_m_per_s": 4.47, "resistivity_times_mean_free_path_1e-16_ohm_m2": 11.3}, "structure": {"cell": {"a": 3.748}, "sites": [["Tm", "1a", 0, 0, 0], ["Mg", "1b", 0.5, 0.5, 0.5]], "relaxed_in": "r²SCAN", "starting_structure": "a measured one from the Crystallography Open Database"}, "ground_state": {"method": "r²SCAN", "program": "our DFT code", "energy_above_hull_meV_per_atom": 0, "magnetic_order_without_4f_moments": "none"}, "notes_on_the_results": {"notes": ["On their own k-mesh, these sums have 1.10 states per eV and atom at the Fermi level."]}, "run_times": {"this_property": ["Our DFT code, r²SCAN single point with band energies, 3 runs (2 atoms, 864 k-points): from 5 s (bands at 60 k-points) to 7 s (bands at 320 k-points) on 4 vCPUs (AMD EPYC), summing to 18 s.", "BoltzTraP2, band interpolation and Boltzmann transport, 2 runs (2 atoms, 3 bands): 6 s (146 irreducible k-points) and 7 s (60 irreducible k-points) on 4 vCPUs (Intel Xeon).", "Together these used 2.1 vCPU-minutes."]}}